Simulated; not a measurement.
{"formula": "TiAlGe", "space_group": "P4/nmm", "property": "Bader charges", "method": {"name": "r²SCAN, with Bader's analysis of the density", "program": "our DFT code", "known_error": "In our tests on over 100 crystals, our DFT code's and VASP's mean charges of an element differed by 0.01 e in the median, and by about 0.3 e at most, in perchlorates, where our DFT code's match a calculation with all the electrons."}, "notes": ["A Bader charge is not an oxidation state: in a salt it's usually smaller, and in an alloy it also counts how the atoms share the space.", "Our own script averages the atoms' charges, and gives any maximum of the density on a bond between two like atoms of a non-metal or metalloid to those atoms.", "Electrons between the atoms, as in an electride, count as an atom's unless the density has a maximum there."], "values": {"mean_charges_e": {"Ti": 0.94, "Al": 1.04, "Ge": -1.98}, "mean_basin_volumes_Å3": {"Ti": 11.6, "Al": 11.4, "Ge": 26.8}}, "structure": {"origin_choice": 2, "cell": {"a": 3.935, "c": 6.441}, "sites": [["Ti", "2a", 0.75, 0.25, 0], ["Al", "2c", 0.25, 0.25, 0.3199], ["Ge", "2c", 0.25, 0.25, 0.7101]], "relaxed_in": "r²SCAN", "starting_structure": "a calculated one from the Alexandria database"}, "ground_state": {"method": "r²SCAN", "program": "our DFT code", "energy_above_hull_meV_per_atom": 49, "magnetic_order": "none"}, "run_times": {"this_property": ["Our DFT code, r²SCAN single point with Bader charges (6 atoms, 968 k-points): 32 s on 4 vCPUs (Intel Xeon)."]}}